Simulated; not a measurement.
{"formula": "Ag4ZnAl2", "space_group": "R-3m", "property": "orbital make-up of the electronic states", "method": {"name": "r²SCAN, with Löwdin's projections of the states", "program": "our DFT code", "known_error": "In our tests on 61 crystals, our DFT code and VASP agreed within 0.05 eV on a centre and 1 point on a share nine times in ten, but another choice of orbitals often changes a share by 10 to 60% of itself, and typically moves a centre by 0.1 eV, or by 0.3 for an early metal's d and 0.7 for a metal's p."}, "notes": ["Our DFT code projects the states on free atoms' orbitals, made orthogonal by Löwdin's method, and our own script averages over energy, so counts and shares are approximate.", "A shell's centre is the mean energy of the middle 80% of its filled states, over all its element's atoms, and its marks are the means around their 10% and 90% points. Its count includes its share of the bonds, so a formally empty shell has one too.", "In our tests against measurement (in arXiv:1505.05245 and arXiv:2007.11150), r²SCAN put the d states of Zn and Cd 1.6 to 3.2 eV too high.", "Energies are from the Fermi level, and states are counted down to −12 eV, or −17 for Zn 3d and Al 3p. A shell may have gaps between its marks, so its centre is a mean and needn't be a level. Weight in a distant band can pull a mark far out, and the centre too.", "Densities of states are of both spins, and are converged to about 5%, except beside narrow peaks and in dips. Those at the Fermi level are averaged over about 0.1 eV, so beside a steep edge they take in its tail.", "The rest of the states lies in shells that aren't named, such as most elements' outer s, or in no orbital, as between the atoms. Most metals' empty p shells aren't projected on, so their neighbours' counts and shares take in part of that weight."], "structure": {"cell": {"a": 4.405, "c": 21.431}, "sites": [["Ag", "6c", 0, 0, 0.128], ["Ag", "6c", 0, 0, 0.3796], ["Zn", "3a", 0, 0, 0], ["Al", "6c", 0, 0, 0.2506]], "relaxed_in": "r²SCAN", "starting_structure": "a calculated one from the Alexandria database"}, "values": {"filled_shells": {"Ag 4d": {"electrons_per_atom": 9.8, "centre_eV": -5.58, "lower_mark_eV": -6.8, "upper_mark_eV": -4.5}, "Zn 3d": {"electrons_per_atom": 10.0, "centre_eV": -8.02, "lower_mark_eV": -8.3, "upper_mark_eV": -6.9}, "Al 3p": {"electrons_per_atom": 2.8, "centre_eV": -3.37, "lower_mark_eV": -7.1, "upper_mark_eV": -0.6}}, "states_at_the_fermi_level_per_eV_per_atom": 0.26, "mean_states_per_eV_per_atom_in_ranges_from_the_fermi_level": {"−1.5 to 0 eV": 0.29, "−0.3 to 0 eV": 0.27, "0 to 0.3 eV": 0.27, "0 to 1.5 eV": 0.24}, "shares_at_the_fermi_level_percent": {"Al 3p": 52, "Ag 4d": 12, "the rest": 36}, "states_at_the_fermi_level_per_eV_per_atom_of_its_element": {"Ag 4d": 0.055, "Zn 3d": 0.009, "Al 3p": 0.47}}, "ground_state": {"method": "r²SCAN", "program": "our DFT code", "energy_above_hull_meV_per_atom": 76, "magnetic_order": "none"}, "notes_on_the_results": {"notes": ["Within 1.5 eV of the Fermi level the density of states, per eV and atom and averaged over about 0.1 eV, is highest (0.36) at the lower end of that range. Within 1.5 eV of the Fermi level it is lowest (0.20) at +1.45 eV."]}, "run_times": {"this_property": ["Our DFT code, r²SCAN single point with density of states (7 atoms, 10×10×10 k-mesh, 18×18×18 k-mesh for the density of states): 17 s on 16 vCPUs (AMD EPYC)."]}}